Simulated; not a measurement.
{"formula": "Ge3N4", "space_group": "P31c", "property": "band gap under pressure", "method": {"name": "r²SCAN, from cells of slightly less and more volume with the shape and atoms relaxed, at 0 K", "program": "dft", "known_error": "In our tests of r²SCAN on nine mostly stiff crystals without moments, the gap's dE/d ln V was on average 1.0 eV from the measured one and its dE/dP 7 meV per GPa, though a soft crystal's error per GPa can be many times that."}, "notes": ["The remaining notes are on the crystal's structure and ground state.", "The gap in r²SCAN is typically 20 to 30% too narrow, by our tests."], "structure": {"cell": {"a": 8.215, "c": 5.939}, "sites": [["Ge", "6c", 0.0823, 0.5115, 0], ["Ge", "6c", 0.0859, 0.8326, 0.2963], ["N", "2a", 0, 0, 0.2971], ["N", "2b", "1/3", "2/3", 0.9391], ["N", "6c", 0.0032, 0.6835, 0.0427], ["N", "6c", 0.0447, 0.3885, 0.2722]], "relaxed_in": "r²SCAN", "starting_structure": "a calculated one from the Materials Project"}, "values": {"gap_slope_with_pressure_meV_per_GPa": 58.0, "gap_slope_with_log_volume_eV": -10.8, "least_direct_gap_slope_with_log_volume_eV": -10.7, "hydrostatic_bulk_modulus_GPa": 186}, "measured": ["Measured: bulk modulus 178 GPa (α)."], "ground_state": {"method": "r²SCAN", "program": "dft", "energy_above_hull_meV_per_atom": 0, "band_gap_eV": 2.77, "magnetic_order": "none"}, "notes_on_the_results": {"notes": ["With 2% less and more volume (steps of 0.02 in ln V), and the shape and atoms relaxed, the pressure changes by +3.84 and −3.59 GPa, which is a bulk modulus of 186 GPa. Each 1% of volume changes a by 0.34% and c by 0.33%.", "The r²SCAN gap changes by +213 meV when squeezed and by −218 meV when stretched, so dE/d ln V is −10.77 eV and dE/dP is 58.0 meV per GPa.", "The least direct gap changes by +211 meV when squeezed and by −217 meV when stretched, so its dE/d ln V is −10.71 eV and its dE/dP is 57.7 meV per GPa."]}, "run_times": {"this_property": ["r²SCAN relaxation in a fixed cell, 5 runs (28 atoms, 175 k-points): from 32 s (2 steps) to 77 s (4 steps) on 16 vCPUs (AMD EPYC), summing to 4.1 min.", "r²SCAN single point with band energies, 3 runs (28 atoms, 36 k-points, bands at 24 k-points): 12 to 20 s each on 16 vCPUs, summing to 45 s.", "Together these used 78 vCPU-minutes."]}}